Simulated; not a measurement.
{"formula": "Ba4SiI4", "space_group": "C2/m", "property": "orbital make-up of the electronic states", "method": {"name": "r²SCAN+rVV10, with Löwdin's projections of the states", "program": "our DFT code", "known_error": "In our tests on 61 crystals, our DFT code and VASP agreed within 0.05 eV on a centre and 1 point on a share nine times in ten, but another choice of orbitals often changes a share by 10 to 60% of itself, and typically moves a centre by 0.1 eV, or by 0.3 for an early metal's d and 0.7 for a metal's p."}, "notes": ["Our DFT code projects the states on free atoms' orbitals, made orthogonal by Löwdin's method, and our own script averages over energy, so counts and shares are approximate.", "A shell's centre is the mean energy of the middle 80% of its filled states, over all its element's atoms, and its marks are the means around their 10% and 90% points. Its count includes its share of the bonds, so a formally empty shell has one too.", "Energies are from the valence-band top, and states are counted down to −17 eV. A shell may have gaps between its marks, so its centre is a mean and needn't be a level. Weight in a distant band can pull a mark far out, and the centre too.", "The shares of the highest filled and the lowest empty state are means over any states that are degenerate with them. Those within 0.3 eV can differ, since a flatter band nearby can outweigh that state.", "The rest of the states lies in shells that aren't named, such as most elements' outer s, or in no orbital, as between the atoms. Most metals' empty p shells aren't projected on, so their neighbours' counts and shares take in part of that weight.", "The empty d shell of Ba is projected on for the shares, and not for the counts.", "The d shell of Ba is wide enough to take in part of the neighbours' states, so its weight in the filled states can be too high.", "These states are calculated without spin–orbit coupling, which would split Ba 5p and I 5p."], "caution": "The crystal's structure or ground state is in some doubt; see the notes after the results.", "structure": {"cell": {"a": 16.61, "b": 4.934, "c": 11.663, "beta": 118.39}, "sites": [["Ba", "4i", 0.1801, 0, 0.2778], ["Ba", "4i", 0.4177, 0, 0.1007], ["Si", "2a", 0, 0, 0], ["I", "4i", 0.2021, 0, 0.8029], ["I", "4i", 0.3916, 0, 0.5779]], "relaxed_in": "r²SCAN+rVV10", "starting_structure": "a calculated one from the Alexandria database"}, "values": {"filled_shells": {"Ba 5p": {"electrons_per_atom": 6.0, "centre_eV": -14.1, "lower_mark_eV": -14.8, "upper_mark_eV": -13.6}, "Si 3p": {"electrons_per_atom": 4.5, "centre_eV": -0.36, "lower_mark_eV": -1.2, "upper_mark_eV": -0.1}, "I 5p": {"electrons_per_atom": 5.7, "centre_eV": -4.15, "lower_mark_eV": -4.7, "upper_mark_eV": -3.7}}, "shares_within_0.3_eV_of_the_valence_band_top_percent": {"Si 3p": 56, "Ba 5d": 36, "I 5p": 2, "the rest": 6}, "shares_within_0.3_eV_of_the_conduction_band_bottom_percent": {"Ba 5d": 92, "I 5p": 2, "Si 3p": 1, "the rest": 5}, "shares_of_the_highest_filled_state_percent": {"Si 3p": 55, "Ba 5d": 42, "I 5p": 1, "the rest": 2}, "shares_of_the_lowest_empty_state_percent": {"Ba 5d": 93, "I 5p": 1, "the rest": 5}}, "ground_state": {"method": "r²SCAN+rVV10", "program": "our DFT code", "energy_above_hull_meV_per_atom": 18, "magnetic_order": "none"}, "notes_on_the_results": {"notes": ["The highest energy at which Ba 5p holds most of the states is −13.43 eV, and the next band begins 7.55 eV above that.", "The remaining notes are on the crystal's structure and ground state.", "In r²SCAN+rVV10, a gap as narrow as this crystal's is often half the real one, or less."]}, "run_times": {"this_property": ["Our DFT code, r²SCAN+rVV10 single point with density of states, 2 runs (9 atoms, 7×7×7 k-mesh, 12×12×12 k-mesh for the density of states): 61 s to 2.8 min each on 16 vCPUs.", "Of these, the runs added for the analysis of the shells (methods run: r²SCAN+rVV10) used 16 vCPU-minutes.", "Of these, the runs added for the analysis of the band edges (methods run: r²SCAN+rVV10) used 45 vCPU-minutes.", "A calculation may also rest on runs that weren't added for it."]}}